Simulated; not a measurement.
{"formula": "BaPd3Rh4O12", "space_group": "Im-3", "property": "relaxed structure and formation energy", "method": {"name": "r²SCAN", "program": "dft", "known_error": "On oxides and halides in our tests, it missed measured formation enthalpies by 0.07 eV per atom and volumes by 1% on average. Its competing phases and elements may have used any of our builds. Put on one zero, their energies agreed within 0.13 meV per atom in nine of ten, but about one magnetic run in fifty ended in another state."}, "notes": ["A learned potential took the relaxation's first steps, and DFT finished it. No distortion of lower symmetry was looked for, except any that an order of spins or orbitals brings, so the crystal may be unstable against one.", "The hull is built from a list of measured and predicted phases of these elements, in the same method. Most of those were relaxed by a learned potential and then loosely by DFT, which in a few left the potential's cell as it was.", "In our tests the cohesive energies of 22 transition metals missed by 0.4 eV per atom on average, and a compound carries its elements' errors in proportion.", "The states at the Fermi level are averaged over about 0.1 eV.", "The formation energy is relative to bcc Ba, fcc Pd (ferromagnetic in r²SCAN, unlike the real metal; the moments lower that metal by about 10 meV per Pd atom), fcc Rh and O₂ molecules.", "Our list of phases has no other structure of this formula, so none was compared.", "Without a U, r²SCAN can turn an insulating oxide or halide with moments into a metal.", "r²SCAN can give a metal moments that are too large, or that the real one lacks, and can choose the wrong order."], "values": {"formation_energy_eV_per_atom": -1.022, "energy_above_hull_meV_per_atom": 60, "cohesive_energy_eV_per_atom": 4.53, "band_gap_eV": 0.0, "states_at_fermi_level_per_eV_per_atom": 0.5, "unenhanced_sommerfeld_coefficient_mJ_per_K2_per_mol_of_atoms": 1.18, "density_g_per_cm3": 8.02, "volume_Å3_per_atom": 10.98, "magnetic_order": "ferromagnetic", "kind_of_order_is_decided_in_this_method": true, "net_moment_μB_per_formula_unit": 2.16, "dimensions_of_bonding": 3, "is_polar": false, "nearest_neighbours_Å": {"Pd–O": 1.99, "Rh–O": 2.03, "Ba–O": 2.74}, "neighbours": {"Ba": "12 O at 2.74 Å [BaO₁₂ icosahedron]", "Pd": "8 O (4 at 1.99 and 4 at 2.82 Å) [PdO₄ square]", "Rh": "6 O at 2.03 Å [RhO₆ octahedron]", "O": "2 Pd at 1.99 and 2.82 Å, 2 Rh at 2.03 Å and 1 Ba at 2.74 Å"}, "shortest_distances_of_other_pairs_Å": {"Ba–Rh": 3.29, "Pd–Rh": 3.29, "Ba–Pd": 3.8, "Pd–Pd": 3.8, "Rh–Rh": 3.8}, "lowest_mixture_of_other_formulas": [{"formula": "Ba3Rh14O28", "space_group": "P-1", "share_of_atoms": 0.375, "formation_energy_eV_per_atom": -1.303, "structure_is_from": "the Materials Project"}, {"formula": "PdO", "space_group": "P4_2/mmc", "share_of_atoms": 0.25, "formation_energy_eV_per_atom": -0.586, "structure_is_from": "the Materials Project"}, {"formula": "RhO2", "space_group": "P4_2/mnm", "share_of_atoms": 0.25, "formation_energy_eV_per_atom": -0.956, "structure_is_from": "the Materials Project"}, {"formula": "BaPdO3", "space_group": "P6_3cm", "share_of_atoms": 0.125, "formation_energy_eV_per_atom": -1.664, "structure_is_by_analogy": true}], "energy_above_that_mixture_meV_per_atom": 60}, "structure": {"cell": {"a": 7.6}, "sites": [["Ba", "2a", 0, 0, 0], ["Pd", "6b", 0, 0.5, 0.5], ["Rh", "8c", 0.25, 0.25, 0.25], ["O", "24g", 0, 0.1812, 0.3115]], "relaxed_in": "r²SCAN", "before_relaxation": {"source": "a calculated one from the Alexandria database", "space_group": "Im-3", "cell": {"a": 7.713}, "sites": [["Ba", "2a", 0, 0, 0], ["Pd", "6b", 0, 0.5, 0.5], ["Rh", "8c", 0.25, 0.25, 0.25], ["O", "24g", 0, 0.18, 0.3111]]}}, "notes_on_the_results": {"notes": ["Through its 12 O, Ba shares faces with 8 Rh, edges with 6 Pd, and corners with 12 Pd. Through its 8 O, Pd shares edges with 2 Ba, 4 Pd and 8 Rh, and corners with 4 Ba. Through its 6 O, Rh shares faces with 2 Ba, edges with 6 Pd, and corners with 6 Rh (Rh–O–Rh 139°)."]}, "run_times": {"relaxation_and_ground_state": ["The learned potential PET-MAD, first guess at the structure, which DFT may not use (20 atoms): 15 s on 4 vCPUs (AMD EPYC).", "r²SCAN single point, 5 runs (20 atoms): from 17 s (5×5×5 k-mesh, light settings) to 39 s (4×4×4 k-mesh, spin-polarised) on 4 vCPUs (Intel Xeon), summing to 2.6 min.", "r²SCAN single point, 17 runs: from 7 s (20 atoms, 5×5×5 k-mesh, spin-polarised, light settings) to 4.3 min (40 atoms, 256 k-points, spin-polarised) on 16 vCPUs, summing to 11 min.", "r²SCAN relaxation, 2 runs (spin-polarised): 13 s (20 atoms, 6×6×6 k-mesh, 5 steps) and 18 min (40 atoms, 256 k-points, 6 steps) on 16 vCPUs (Intel Xeon).", "r²SCAN single point with band energies (20 atoms, 8×8×8 k-mesh, bands at 57 k-points, spin-polarised): 34 s on 16 vCPUs (Intel Xeon).", "Together these used 8.1 vCPU-hours."]}}